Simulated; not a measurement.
{"formula": "RbK3Cd2Sn2", "space_group": "Pm", "property": "effective masses", "method": {"name": "r²SCAN without spin–orbit coupling or phonons, as the bare bands' conductivity masses, averaged over each edge's carriers at 300 K", "program": "The DFT code and BoltzTraP2 26.3.1", "known_error": "In our tests against HSE06 with spin–orbit coupling, r²SCAN's mean masses were 8% off for the electrons of 12 semiconductors and 13% off for the holes of nine, which were mostly too light."}, "notes": ["A carrier's mass is the harmonic mean over directions.", "The distance to the next band is the least at one k-point, among the states within 0.1 eV of the edge.", "Coordinates of k are in the reciprocal axes of the conventional cell."], "caution": "The crystal's structure or ground state is in some doubt; see the notes after the results.", "structure": {"cell": {"a": 6.933, "b": 6.522, "c": 7.103, "beta": 104.15}, "sites": [["Rb", "1a", 0, 0, 0], ["K", "1a", 0.3454, 0, 0.6598], ["K", "1b", 0.0666, 0.5, 0.368], ["K", "1b", 0.7186, 0.5, 0.7049], ["Cd", "2c", 0.5357, 0.2501, 0.1828], ["Sn", "1a", 0.7879, 0, 0.451], ["Sn", "1b", 0.2774, 0.5, 0.9199]], "relaxed_in": "r²SCAN", "starting_structure": "a calculated one from the Open Quantum Materials Database"}, "values": {"electron_mass_mₑ": 0.55, "electron_masses_by_direction_mₑ": {"along b": 0.29, "at 10° from [10−1]": 0.67, "at 11° from [101]": 1.9}, "electron_density_of_states_mass_mₑ": 0.81, "effective_density_of_conduction_states_at_300_K_per_cm3": 1.8e+19, "conduction_bottom_at": "Γ", "distance_to_the_next_conduction_band_eV": 0.62, "hole_mass_mₑ": 0.9, "hole_masses_by_direction_mₑ": {"at 6° from [10−1]": 0.52, "along b": 0.97, "at 8° from [101]": 2.6}, "hole_density_of_states_mass_mₑ": 1.0, "effective_density_of_valence_states_at_300_K_per_cm3": 2.6e+19, "valence_top_at": "zone-boundary point k = (0.5, 0, −0.5)", "distance_to_the_next_valence_band_eV": 0.5}, "ground_state": {"method": "r²SCAN", "program": "dft", "energy_above_hull_meV_per_atom": 3, "magnetic_order": "none"}, "notes_on_the_results": {"notes": ["The remaining notes are on the crystal's structure and ground state.", "In r²SCAN, a gap as narrow as this crystal's is often half the real one, or less."]}, "run_times": {"this_property": ["r²SCAN single point with band energies, 2 runs (8 atoms, 80 k-points): 26 s (bands at 1 k-point) and 49 s (bands at 55 k-points) on 4 vCPUs (Intel Xeon).", "r²SCAN single point with band energies, 5 runs (8 atoms, 80 k-points): from 11 s (bands at 257 k-points) to 16 s (bands at 320 k-points) on 16 vCPUs (AMD EPYC), summing to 65 s.", "BoltzTraP2, band interpolation and Boltzmann transport (8 atoms, 4 bands, 785 irreducible k-points): 34 s on 4 vCPUs (AMD EPYC).", "Together these used 25 vCPU-minutes."]}}